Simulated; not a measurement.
{"formula": "In7Te", "space_group": "Fm-3m", "property": "electric field gradients and quadrupole couplings", "method": {"name": "r²SCAN", "program": "dft", "known_error": "In our tests on 74 crystals, 83 quadrupole couplings of various elements lay typically 10% from the measured ones, and within 25% four times in five, though small ones can be far off."}, "notes": ["The gradients are for atoms at rest. Vzz is the tensor's principal value of largest size. A coupling is the size of eQVzz/h, for the isotope's tabulated quadrupole moment Q (Stone, IAEA, INDC(NDS)-0833, 2021). A site's number counts its element's sites in the structure's order.", "Spin–orbit coupling is left out, which can move the gradients at and beside In and Te. In our tests it moved some heavy elements' by next to nothing, and Bi's in Bi₂Se₃ by over half."], "caution": "Some of these results are doubtful; see the notes after them.", "values": {"sites": {"In1": {"Vzz_1e21_V_per_m2": 0.0}, "In2": {"Vzz_1e21_V_per_m2": 6.62, "asymmetry": 0.15, "Vzz_axis": "along ⟨110⟩ (towards a neighbouring Te)", "isotope": "115In", "quadrupole_coupling_size_MHz": 124, "highest_NQR_line_MHz": 20.6}, "Te": {"Vzz_1e21_V_per_m2": 0.0}}}, "structure": {"cell": {"a": 9.636}, "sites": [["In", "4a", 0, 0, 0], ["In", "24d", 0, 0.25, 0.25], ["Te", "4b", 0.5, 0.5, 0.5]], "relaxed_in": "r²SCAN", "starting_structure": "a calculated one from the Alexandria database"}, "ground_state": {"method": "r²SCAN", "program": "dft", "energy_above_hull_meV_per_atom": 98, "magnetic_order": "none"}, "notes_on_the_results": {"notes": ["By Löwdin's projections, In2's p orbital along the axis of Vzz holds 0.46 electrons, and the two across it 0.55 each on average. These counts move charge from anions to cations, so they compare only between sites with like neighbours, and to about 0.03 electron. In our tests an imbalance of under 0.2 electron followed the gradient poorly."]}, "run_times": {"this_property": ["r²SCAN single point with electric field gradients, 2 runs (8 atoms): 10 s (1,024 k-points) and 15 s (12×12×12 k-mesh) on 4 vCPUs (AMD EPYC).", "r²SCAN single point (8 atoms, 432 k-points): 10 s on 4 vCPUs (AMD EPYC).", "Together these used 2.3 vCPU-minutes."]}}